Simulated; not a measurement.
{"formula": "Ag2PbCl6", "space_group": "C2/c", "property": "electric field gradients and quadrupole couplings", "method": {"name": "r²SCAN+rVV10", "program": "dft", "known_error": "In our tests on 74 crystals, 83 quadrupole couplings of various elements lay typically 10% from the measured ones, and within 25% four times in five, though small ones can be far off."}, "notes": ["The gradients are for atoms at rest. Vzz is the tensor's principal value of largest size. A coupling is the size of eQVzz/h, for the isotope's tabulated quadrupole moment Q (Stone, IAEA, INDC(NDS)-0833, 2021). A site's number counts its element's sites in the structure's order.", "Spin–orbit coupling is left out, which can move the gradients at and beside Pb. In our tests it moved some heavy elements' by next to nothing, and Bi's in Bi₂Se₃ by over half.", "We haven't compared a gradient at Pb with measurement, so the known error doesn't cover it.", "The remaining notes are on the crystal's structure and ground state.", "r²SCAN+rVV10 puts Cu's and Ag's filled d levels too high, so such a compound's gap is typically 1 to 2 eV too narrow, and can close."], "caution": "Some of these results are doubtful; see the notes after them.", "structure": {"cell": {"a": 15.413, "b": 9.785, "c": 6.179, "beta": 100.9}, "sites": [["Ag", "8f", 0.2518, 0.1222, 0.2596], ["Pb", "4e", 0, 0.8255, 0.25], ["Cl", "8f", 0.0945, 0.1362, 0.2002], ["Cl", "8f", 0.092, 0.3979, 0.6453], ["Cl", "8f", 0.2329, 0.1281, 0.7571]], "relaxed_in": "r²SCAN+rVV10", "starting_structure": "a calculated one from the Alexandria database"}, "values": {"sites": {"Ag": {"Vzz_1e21_V_per_m2": 6.5, "asymmetry": 0.06}, "Pb": {"Vzz_1e21_V_per_m2": -13.3, "asymmetry": 0.52}, "Cl1": {"Vzz_1e21_V_per_m2": 15.4, "asymmetry": 0.42, "Vzz_axis": "towards a neighbouring Ag", "isotope": "35Cl", "quadrupole_coupling_size_MHz": 30.4, "highest_NQR_line_MHz": 15.6}, "Cl2": {"Vzz_1e21_V_per_m2": 15.5, "asymmetry": 0.76, "Vzz_axis": "towards a neighbouring Ag", "isotope": "35Cl", "quadrupole_coupling_size_MHz": 30.6, "highest_NQR_line_MHz": 16.7}, "Cl3": {"Vzz_1e21_V_per_m2": 24.2, "asymmetry": 0.24, "Vzz_axis": "along b (towards a neighbouring Ag)", "isotope": "35Cl", "quadrupole_coupling_size_MHz": 47.8, "highest_NQR_line_MHz": 24.1}}}, "ground_state": {"method": "r²SCAN+rVV10", "program": "dft", "energy_above_hull_meV_per_atom": 39, "magnetic_order": "none"}, "notes_on_the_results": {"notes": ["By Löwdin's projections, Cl1's p orbital along the axis of Vzz holds 1.66 electrons, and the two across it 1.89 each on average; Cl2's p orbital along the axis of Vzz holds 1.65 electrons, and the two across it 1.88 each on average; Cl3's p orbital along the axis of Vzz holds 1.59 electrons, and the two across it 1.95 each on average. These counts move charge from anions to cations, so they compare only between sites with like neighbours, and to about 0.03 electron. In our tests such counts followed large changes of a gradient, but not always those of about 10%.", "At Ag and Pb, a coarser mesh of k-points may change the gradient by up to a quarter, or by 0.04 × 10²¹ V/m² where it is small.", "The remaining notes are on the crystal's structure and ground state.", "The crystal's relaxation moved far from the starting structure."]}, "run_times": {"this_property": ["r²SCAN+rVV10 single point with electric field gradients, 2 runs (18 atoms): 25 s (200 k-points) and 75 s (480 k-points) on 16 vCPUs (Intel Xeon).", "r²SCAN+rVV10 single point (18 atoms, 200 k-points): 55 s on 16 vCPUs (Intel Xeon).", "Together these used 41 vCPU-minutes."]}}